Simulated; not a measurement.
{"property": "core-level binding energies and their shifts (XPS)", "surface": "bare W(110)", "species": "What this step leaves on the surface.", "step": "Dissociative adsorption, on bare W(110): H₂ dissociates at a bond to H", "equation": "H₂ → H* + H*", "notation": "A star marks what is bound to the surface.", "molecules": ["H₂, hydrogen"], "structure_from": "r²SCAN+rVV10 in our DFT code relaxed it, after a search with a learned potential. In that functional the step's energy is -1.75 eV, where a negative one is downhill. That doesn't show that the step occurs, and the product may have lower forms.", "series": ["Core levels after a step on several surfaces: H₂ dissociates at a bond to H, changing the surface", "Core levels after a step on bare W(110): HY dissociates at a bond to H, changing the molecule HY"], "slab": "The slab was cut from the bulk crystal, with 4 atomic layers. The lowest 2 are held at the bulk's places. Here its cell has 64 W and 2 H in all, on 1.13 nm², which makes 0.88 of the added species per nm².", "definition": "A binding energy is the energy that takes one electron out of that atom's core shell, with the other electrons relaxed and the nuclei held, as in the main line of an X-ray photoelectron spectrum (XPS). It counts from the Fermi level. For a shift from a gas, the clean face's work function is added. A shift is this line less the other, so that a positive one is a higher binding energy. Its initial-state part is the change in the depth of the shell's Kohn–Sham level without a hole, and its final-state part is the rest, which is negative where the hole is better screened. Satellites, multiplets and vibrations are left out.", "method": "Plane-wave PAW DFT in VASP 6.6.1, in r²SCAN, RPBE and PBEsol, all on that one structure, with a cutoff of 450 eV, real-space projectors, Gaussian smearing of 0.15 eV, a Γ-centred 3×3 mesh, and the Coulomb kernel cut off across the vacuum. The PAW files are W_sv_GW and H. Each energy is the difference of two self-consistent total energies, with and without the hole (ΔSCF). The hole is spherical and has no spin, and the rest of the core is frozen. The runs have no spin. The electron goes to the Fermi level. Our own classical correction, for a charge and its mirror image with the calculated dipole, takes out the repulsion of the hole's periodic images. Charges are Bader's, from critic2, and count the hole's own. They're only a rough guide to a shift, since a hole makes its atom's basin swell, and the border between two atoms of one element moves easily. So a species' gain of Bader electrons overstates what the hole draws from the slab, most of all where its atom is bonded to the surface. A bond here is a distance within about 0.4 Å of the sum of two covalent radii.", "scale": "The calculation gives only differences, so each functional is made to match one measured line of each element, which no shift depends on: W 4f7/2 at 31.4 eV from the Fermi level in tungsten (as given by the X-Ray Data Booklet).", "known_errors": "Our lab check was on faces of metals, clean and with atoms or small molecules. r²SCAN missed 19 measured shifts of the substrate's own top atoms by 0.07 eV on average, or 20% of their mean size (RPBE by 0.06 eV and PBEsol by 0.06 eV), and by 0.1 at most, and had the right sign in 15 of the 15 of 0.2 eV or more. It missed 34 binding energies by 0.20 eV on average, or 0.05% (RPBE by 0.26 eV and PBEsol by 0.27 eV), and by 0.7 at most. In a change of those from one species or surface to another it missed by 0.29 eV, or 23% of the changes' mean size. That met our own marks. It had no case like this one, with such a species on this sort of substrate, so these values' errors may be larger. On the molecules by which we chose the PAW files, r²SCAN's shifts differed on average from those of all-electron PySCF, whose whole core relaxes, by 0.07 eV for W (1%; 4 molecules; 0.03 eV in the final-state part alone). In tests on Al, Cu or Ru, a line moved by 0.02 eV on average and 0.07 at most with the holes twice as far apart, at the same coverage (6 holes, in PBEsol); by 0.01 eV on average and 0.02 at most with a finer k-mesh (6 holes, in PBEsol); by 0.04 eV on average and 0.14 at most with a cutoff of 600 eV and exact projectors (6 holes, in r²SCAN). At the top of a tall species the holes' distance moved one by 0.11 eV. No thicker slab of a metal was tested. No shift of a surface species from a free molecule was checked against measurements, and such a one also has the error of the face's vacuum level. The lines are for this coverage, and include the field of the species in the other cells. In three PBEsol tests outside metals, a quarter of the coverage moved a line by 0.14 to 0.37 eV, or 14 to 27% of the species' change to the vacuum level. A line also depends on its structure: bonds 0.02 Å shorter moved one molecule's Hf 4f by 0.22 eV.", "substrate": {"about": "Its own lines are of a hole in a supercell of 64 atoms of the bulk crystal, at the slab's calculated lattice. The scales' crystals have lattices of their own, so even a pure metal's line can differ a little from the one that sets its scale.", "binding_energy_eV": {"W 4f7/2": {"r²SCAN": 31.39, "RPBE": 31.39, "PBEsol": 31.39}}, "clean_face's_work_function_eV": {"r²SCAN": 4.92, "RPBE": 4.68, "PBEsol": 4.92}, "work_function_with_the_species_in_r²SCAN_eV": 4.85}, "lines": [{"line": "W 4f7/2", "atom": "W1", "which_is": "surface W bonded to 2 H and 10 W", "atoms_like_it_with_itself": 1, "bond_lengths_ang": {"H": [1.91, 1.91], "W": "2.69 to 3.16"}, "height_over_the_clean_face's_outermost_heavy_atom_ang": 0.0, "binding_energy_eV": {"r²SCAN": 31.26, "RPBE": 31.26, "PBEsol": 31.25}, "shifts": [{"from": "the substrate's own line", "eV": {"r²SCAN": -0.14, "RPBE": -0.13, "PBEsol": -0.14}, "initial-state_part_in_r²SCAN_eV": -0.03, "final-state_part_in_r²SCAN_eV": -0.11}], "in_r²SCAN": {"bader_charge_without_and_with_the_hole_e": [0.3, -0.28], "correction_for_the_hole's_images_already_included_eV": 0.0}}, {"line": "W 4f7/2", "atom": "W2", "which_is": "surface W bonded to H and 10 W", "atoms_like_it_with_itself": 4, "bond_lengths_ang": {"H": [2.04], "W": "2.69 to 3.17"}, "height_over_the_clean_face's_outermost_heavy_atom_ang": 0.0, "binding_energy_eV": {"r²SCAN": 31.23, "RPBE": 31.23, "PBEsol": 31.23}, "shifts": [{"from": "the substrate's own line", "eV": {"r²SCAN": -0.16, "RPBE": -0.16, "PBEsol": -0.16}, "initial-state_part_in_r²SCAN_eV": 0.02, "final-state_part_in_r²SCAN_eV": -0.18}], "in_r²SCAN": {"bader_charge_without_and_with_the_hole_e": [0.07, -0.5], "correction_for_the_hole's_images_already_included_eV": 0.0}}], "agreement_of_the_functionals": {"shifts_whose_sign_they_agree_on": 2, "shifts_whose_sign_they_disagree_on": 0, "their_mean_span": "0.00 eV, or 2% of the shifts' mean size"}, "clean_face's_top_atoms'_binding_energies_in_r²SCAN_eV": ["W bonded to 10 W, 0.0 Å deep: 31.16", "W bonded to 14 W, 2.2 Å deep: 31.40"], "structure": {"about": "In Å, with z along the outward normal. The atoms with lines are numbered, and the rest of the species and the slab's nearest atoms follow.", "cell_ang": [[10.951, 0.0, 0.0], [-3.65, 10.325, 0.0], [0.0, 0.0, 18.0]], "atoms": ["W1 0.00 0.00 0.00", "W2 2.75 0.00 0.00", "H 1.28 -0.91 1.09", "H -1.28 0.91 1.10", "W -0.91 -1.29 -2.18", "W 0.91 1.29 -2.18", "W 1.83 -1.29 -2.18", "W 3.65 1.29 -2.18", "W 5.48 0.00 -0.01", "W 1.82 2.58 -0.02", "W -0.92 2.59 0.00", "W 0.92 -2.59 0.00", "W -2.75 0.00 0.00", "W 3.68 -2.60 -0.02", "W -1.83 1.29 -2.18", "W 4.56 -1.29 -2.18", "W 4.55 2.57 -0.02", "W -1.82 -2.58 -0.03"]}, "run_times": ["the ground state of a slab in VASP, in PBEsol and then RPBE and then r²SCAN (66 atoms): 4,203 s on 16 vCPUs (AMD EPYC).", "a core hole of a slab in VASP, in PBEsol and then RPBE and then r²SCAN, 2 runs (66 atoms): 4,690 to 6,210 s each on 16 vCPUs (Intel Xeon)."]}